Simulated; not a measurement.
{"series": "The ions of ScCp₃₋ₙ(SH)ₙ, in the gas", "what_changes": "the number of Cp ligands that SH replaces, n", "about": "These values are gathered from the members' own records, and the series may have further members that aren't given here. A pair of members is compared in the methods that have both. The methods disagree on it if two put it in opposite orders, each by more than any stated margin, and it's otherwise too close to tell if one is within that margin. Signs are counted likewise. A percentage is null where the mean size is within the margin. Agreement between methods doesn't show that they're right.", "quantities": [{"quantity": "the vertical ionisation energy, in eV", "methods_and_checks": ["Single points in PySCF, in a triple-zeta basis with diffuse functions (quadruple zeta for CCSD(T)), on ωB97X-D3(BJ) structures, with a shared spin–orbit shift and, unless the value is vertical, zero-point energy. A member may never have been made. The check that follows covers only the members that are marked as within it. On 24 measured vertical ionisation energies of transition metals' compounds (d⁰ and d¹⁰ halides and oxides, metallocenes and two carbonyls), ωB97M-V is off by a mean of 0.22 eV (2.3%), which passes the limit of 5% that was set beforehand, as do its trends."], "members": [{"member": "ScCp3", "ωB97M-V": 6.96, "PBE0-D3(BJ)": 6.64, "r²SCAN-D4": 6.52, "B2GP-PLYP-D3(BJ)": 6.73}, {"member": "ScCp2(SH)", "ωB97M-V": 8.51, "PBE0-D3(BJ)": 8.22, "r²SCAN-D4": 8.06, "B2GP-PLYP-D3(BJ)": 8.44}, {"member": "Sc(SH)3", "ωB97M-V": 10.03, "PBE0-D3(BJ)": 9.53, "r²SCAN-D4": 9.28, "B2GP-PLYP-D3(BJ)": 9.96, "CCSD(T)": 10.1}], "agreement": {"margin": 0.05, "all methods": {"on_each_member's_sign": {"agree": 3, "disagree": 0}, "on_each_pair's_order": {"agree": 3, "disagree": 0}}, "PBE0-D3(BJ) against ωB97M-V": {"on_each_member's_sign": {"agree": 3, "disagree": 0}, "on_each_pair's_order": {"agree": 3, "disagree": 0}, "mean_difference": -0.37, "mean_absolute_difference_as_percent_of_the_mean_size": 4.4, "mean_absolute_difference_in_changes_between_members_as_percent_of_their_mean_size": 6.8}, "r²SCAN-D4 against ωB97M-V": {"on_each_member's_sign": {"agree": 3, "disagree": 0}, "on_each_pair's_order": {"agree": 3, "disagree": 0}, "mean_difference": -0.547, "mean_absolute_difference_as_percent_of_the_mean_size": 6.4, "mean_absolute_difference_in_changes_between_members_as_percent_of_their_mean_size": 10.1}, "B2GP-PLYP-D3(BJ) against ωB97M-V": {"on_each_member's_sign": {"agree": 3, "disagree": 0}, "on_each_pair's_order": {"agree": 3, "disagree": 0}, "mean_difference": -0.123, "mean_absolute_difference_as_percent_of_the_mean_size": 1.5, "mean_absolute_difference_in_changes_between_members_as_percent_of_their_mean_size": 5.2}}}, {"quantity": "the adiabatic ionisation energy, in eV", "methods_and_checks": ["Single points in PySCF, in a triple-zeta basis with diffuse functions (quadruple zeta for CCSD(T)), on ωB97X-D3(BJ) structures, with a shared spin–orbit shift and, unless the value is vertical, zero-point energy. A member may never have been made. Each ion has the lowest form that any start reached. Other isomers weren't searched for, and may lie lower. The check that follows covers only the members that are marked as within it. On 23 measured adiabatic ionisation energies of transition metals' compounds (small oxides, carbonyls, Cp compounds and three monofluorides), ωB97M-V is off by a mean of 0.22 eV (2.9%), which passes the limit of 5% that was set beforehand, as do its trends."], "members": [{"member": "ScCp3", "ωB97M-V": 6.81, "PBE0-D3(BJ)": 6.52, "r²SCAN-D4": 6.43, "B2GP-PLYP-D3(BJ)": 6.6}, {"member": "ScCp2(SH)", "ωB97M-V": 7.9, "PBE0-D3(BJ)": 7.66, "r²SCAN-D4": 7.62, "B2GP-PLYP-D3(BJ)": 7.79}, {"member": "Sc(SH)3", "ωB97M-V": 9.06, "PBE0-D3(BJ)": 8.83, "r²SCAN-D4": 8.78, "B2GP-PLYP-D3(BJ)": 9.01, "CCSD(T)": 9.16}], "agreement": {"margin": 0.05, "all methods": {"on_each_member's_sign": {"agree": 3, "disagree": 0}, "on_each_pair's_order": {"agree": 3, "disagree": 0}}, "PBE0-D3(BJ) against ωB97M-V": {"on_each_member's_sign": {"agree": 3, "disagree": 0}, "on_each_pair's_order": {"agree": 3, "disagree": 0}, "mean_difference": -0.253, "mean_absolute_difference_as_percent_of_the_mean_size": 3.2, "mean_absolute_difference_in_changes_between_members_as_percent_of_their_mean_size": 2.7}, "r²SCAN-D4 against ωB97M-V": {"on_each_member's_sign": {"agree": 3, "disagree": 0}, "on_each_pair's_order": {"agree": 3, "disagree": 0}, "mean_difference": -0.313, "mean_absolute_difference_as_percent_of_the_mean_size": 4.0, "mean_absolute_difference_in_changes_between_members_as_percent_of_their_mean_size": 4.4}, "B2GP-PLYP-D3(BJ) against ωB97M-V": {"on_each_member's_sign": {"agree": 3, "disagree": 0}, "on_each_pair's_order": {"agree": 3, "disagree": 0}, "mean_difference": -0.123, "mean_absolute_difference_as_percent_of_the_mean_size": 1.6, "mean_absolute_difference_in_changes_between_members_as_percent_of_their_mean_size": 7.1}}}, {"quantity": "the adiabatic electron affinity, in eV", "methods_and_checks": ["Single points in PySCF, in a triple-zeta basis with diffuse functions (quadruple zeta for CCSD(T)), on ωB97X-D3(BJ) structures, with a shared spin–orbit shift and, unless the value is vertical, zero-point energy. A member may never have been made. Each ion has the lowest form that any start reached. Other isomers weren't searched for, and may lie lower. The check that follows covers only the members that are marked as within it. On 36 measured adiabatic electron affinities of transition metals' compounds (mostly oxides and carbonyls, with only two halides), ωB97M-V is off by a mean of 0.20 eV (9.8%), which passes the limit of 12% that was set beforehand, as do its trends."], "members": [{"member": "ScCp3", "ωB97M-V": 0.66, "PBE0-D3(BJ)": 0.6, "r²SCAN-D4": 0.67, "B2GP-PLYP-D3(BJ)": 0.44}, {"member": "ScCp2(SH)", "ωB97M-V": 0.6, "PBE0-D3(BJ)": 0.57, "r²SCAN-D4": 0.65, "B2GP-PLYP-D3(BJ)": 0.44}, {"member": "Sc(SH)3", "ωB97M-V": 1.59, "PBE0-D3(BJ)": 1.52, "r²SCAN-D4": 1.5, "B2GP-PLYP-D3(BJ)": 1.43, "CCSD(T)": 1.47}], "agreement": {"margin": 0.05, "all methods": {"on_each_member's_sign": {"agree": 3, "disagree": 0}, "on_each_pair's_order": {"agree": 2, "disagree": 0, "too_close_to_tell": 1}}, "PBE0-D3(BJ) against ωB97M-V": {"on_each_member's_sign": {"agree": 3, "disagree": 0}, "on_each_pair's_order": {"agree": 2, "disagree": 0, "too_close_to_tell": 1}, "mean_difference": -0.0533, "mean_absolute_difference_as_percent_of_the_mean_size": 5.6, "mean_absolute_difference_in_changes_between_members_as_percent_of_their_mean_size": 4.0}, "r²SCAN-D4 against ωB97M-V": {"on_each_member's_sign": {"agree": 3, "disagree": 0}, "on_each_pair's_order": {"agree": 2, "disagree": 0, "too_close_to_tell": 1}, "mean_difference": -0.01, "mean_absolute_difference_as_percent_of_the_mean_size": 5.3, "mean_absolute_difference_in_changes_between_members_as_percent_of_their_mean_size": 14.1}, "B2GP-PLYP-D3(BJ) against ωB97M-V": {"on_each_member's_sign": {"agree": 3, "disagree": 0}, "on_each_pair's_order": {"agree": 2, "disagree": 0, "too_close_to_tell": 1}, "mean_difference": -0.18, "mean_absolute_difference_as_percent_of_the_mean_size": 18.9, "mean_absolute_difference_in_changes_between_members_as_percent_of_their_mean_size": 6.1}}}, {"quantity": "the peak of the total cross section for ionisation by electrons, in Å²", "methods_and_checks": ["The binary-encounter-Bethe (BEB) model, on PySCF's Hartree–Fock orbitals with its threshold moved to DFT's ionisation energy, or on G₀W₀'s levels from ωB97X-D3(BJ). Both have core potentials beyond Ne. On 1 measured peak cross section of a transition metal's compound, BEB on Hartree–Fock's levels is off by 0.30 Å² (2.0%), but that is too few to judge."], "members": [{"member": "ScCp3", "BEB on Hartree–Fock's levels": 36.1, "BEB on G₀W₀'s levels": 41.4}, {"member": "ScCp2(SH)", "BEB on Hartree–Fock's levels": 28.7, "BEB on G₀W₀'s levels": 32.5}, {"member": "Sc(SH)3", "BEB on Hartree–Fock's levels": 15.5, "BEB on G₀W₀'s levels": 16.7}], "agreement": {"BEB on G₀W₀'s levels against BEB on Hartree–Fock's levels": {"on_each_member's_sign": {"agree": 3, "disagree": 0}, "on_each_pair's_order": {"agree": 3, "disagree": 0}, "mean_difference": 3.43, "mean_absolute_difference_as_percent_of_the_mean_size": 12.8, "mean_absolute_difference_in_changes_between_members_as_percent_of_their_mean_size": 19.9}}}, {"quantity": "the mean static electronic polarisability, in Å³", "methods_and_checks": ["ωB97M-V without its VV10 term, in PySCF, with all electrons in x2c-TZVPPall and diffuse functions. The polarisability is the electronic part alone, from the dipole in small static fields. The check that follows covers only the members that are marked as within it. On 16 measured polarisabilities (of hydrides, halides, three metallocenes and OsO4), ωB97M-V is off by a mean of 0.31 Å³ (3.6%), which passes the limit of 6% that was set beforehand, as do its trends."], "members": [{"member": "ScCp3", "ωB97M-V": 27.8}, {"member": "ScCp2(SH)", "ωB97M-V": 23.2}, {"member": "Sc(SH)3", "ωB97M-V": 15.5}]}]}